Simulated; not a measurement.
{"formula": "C5H8LiNO4", "space_group": "P1", "property": "one free layer's structure and bands, and the energy to peel it off the crystal", "method": {"name": "r²SCAN+rVV10, with HSE06 for the gap that is marked so", "program": "dft", "known_error": "In our tests its exfoliation energies lay within the wide scatter of measurements for three crystals and 35% under the one measurement for a fourth, the gaps of 11 monolayers were on average a fifth narrower than tunnelling spectra give on a substrate (which itself narrows them), and the ionisation energies of three dichalcogenides were within 0.15 eV of the usual values on a substrate, so that with the narrow gaps their affinities came out 0.4 to 0.6 eV too large, while wide-gap BN's ionisation energy was 1.5 eV too small. Those tests were all without HSE06."}, "notes": ["The layers touch through hydrogen atoms and may be held by hydrogen bonds, which hold none of the crystals in our tests.", "The layer's values leave out spin–orbit coupling.", "The shortest contact between the crystal's layers is O–H.", "The layer was relaxed with about 14 Å of vacuum between its images, keeping its symmetry, and wasn't tested for distortions or unstable vibrations. Its cell is converged to about 0.3% by its stress, with any steps made between relaxations in fixed cells.", "The space group and the ground state are the bulk crystal's, as are the sizes of the errors in the later notes, though their warnings about the method hold for the layer too.", "The remaining notes are on the crystal's structure and ground state.", "The gap in r²SCAN+rVV10 is typically 20 to 30% too narrow, by our tests."], "caution": "Some of these results are doubtful; see the notes after them.", "values": {"exfoliation_energy_meV_per_Å2": 29.9, "exfoliation_energy_meV_per_atom": 32, "layer_band_gap_eV": 5.24, "layer_gap_is_direct": true, "layer_valence_top_at": "Γ", "layer_conduction_bottom_at": "Γ", "layer_band_gap_hse06_eV": 6.05, "layer_ionisation_energy_eV": 5.95, "layer_electron_affinity_eV": 0.71, "layer_magnetic_order": "none", "layer_thickness_between_outermost_nuclei_Å": 6.49, "layer_strain_when_freed_percent": {"least": -1.1, "greatest": 1.9}, "layer_spacing_in_the_crystal_Å": 7.47, "shortest_contact_between_layers_Å": 1.82}, "structure": {"free_layer": {"layer_group_in_its_standard_setting": "p1", "cell": {"a": 5.365, "b": 7.717, "gamma": 95.05}, "columns": ["element", "x", "y", "height_Å"], "atoms": [["Li", 0.008, 0.0071, -1.738], ["Li", 0.0134, 0.505, 1.746], ["C", 0.4706, 0.866, -2.359], ["C", 0.3721, 0.6755, -2.263], ["C", 0.4976, 0.5817, -1.139], ["C", 0.4204, 0.387, -1.094], ["C", 0.1349, 0.3544, -1.004], ["C", 0.9685, 0.8685, 1.042], ["C", 0.7041, 0.9203, 1.324], ["C", 0.7225, 0.1068, 1.857], ["C", 0.4706, 0.1708, 2.217], ["C", 0.4709, 0.3668, 2.418], ["O", 0.3138, 0.9747, -2.626], ["O", 0.6985, 0.9049, -2.186], ["O", 0.0241, 0.264, -1.918], ["O", 0.0324, 0.4239, -0.054], ["O", 0.0822, 0.9402, 0.075], ["O", 0.0565, 0.764, 1.855], ["O", 0.671, 0.4622, 2.186], ["O", 0.2704, 0.4235, 2.769], ["N", 0.522, 0.2971, -2.263], ["N", 0.5689, 0.7972, 2.286], ["H", 0.4089, 0.6192, -3.244], ["H", 0.4895, 0.3622, -3.12], ["H", 0.437, 0.167, -2.397], ["H", 0.7157, 0.2901, -2.142], ["H", 0.1693, 0.6667, -2.135], ["H", 0.701, 0.6033, -1.211], ["H", 0.5042, 0.3327, -0.21], ["H", 0.4418, 0.6349, -0.184], ["H", 0.5958, 0.9132, 0.398], ["H", 0.8124, 0.1897, 1.081], ["H", 0.334, 0.1365, 1.424], ["H", 0.3745, 0.7934, 2.15], ["H", 0.6165, 0.6661, 2.196], ["H", 0.8494, 0.1179, 2.719], ["H", 0.3894, 0.1091, 3.121], ["H", 0.6118, 0.8323, 3.244]], "relaxed_in": "r²SCAN+rVV10"}, "bulk_crystal": {"cell": {"a": 5.277, "b": 7.796, "c": 7.805, "alpha": 90.2, "beta": 106.76, "gamma": 95.83}, "sites": [["Li", "1a", 0.0015, 0.0018, -0.0043], ["Li", "1a", 0.2017, 0.5228, 0.4425], ["C", "1a", 0.1138, 0.8773, 0.3643], ["C", "1a", 0.181, 0.3556, 0.0857], ["C", "1a", 0.3327, 0.6692, 0.9114], ["C", "1a", 0.4161, 0.8572, 0.8875], ["C", "1a", 0.4639, 0.394, 0.0715], ["C", "1a", 0.5355, 0.587, 0.0595], ["C", "1a", 0.6825, 0.187, 0.5189], ["C", "1a", 0.7002, 0.3813, 0.5472], ["C", "1a", 0.8687, 0.9321, 0.4096], ["C", "1a", 0.9149, 0.1232, 0.4674], ["O", "1a", 0.0219, 0.2504, 0.971], ["O", "1a", 0.1254, 0.4325, 0.2078], ["O", "1a", 0.1667, 0.9427, 0.2313], ["O", "1a", 0.2351, 0.9592, 0.8536], ["O", "1a", 0.2493, 0.7747, 0.4682], ["O", "1a", 0.515, 0.44, 0.5948], ["O", "1a", 0.6535, 0.9041, 0.8979], ["O", "1a", 0.8899, 0.4762, 0.5181], ["N", "1a", 0.5006, 0.2954, 0.9189], ["N", "1a", 0.8088, 0.8225, 0.5521], ["H", "1a", 0.097, 0.1458, 0.5792], ["H", "1a", 0.1384, 0.6584, 0.9365], ["H", "1a", 0.3057, 0.6045, 0.7816], ["H", "1a", 0.3886, 0.1749, 0.8965], ["H", "1a", 0.4538, 0.3588, 0.7994], ["H", "1a", 0.495, 0.1498, 0.4143], ["H", "1a", 0.545, 0.646, 0.1887], ["H", "1a", 0.6015, 0.3501, 0.1925], ["H", "1a", 0.657, 0.1276, 0.6408], ["H", "1a", 0.6105, 0.8208, 0.5472], ["H", "1a", 0.7019, 0.2755, 0.9452], ["H", "1a", 0.734, 0.6094, 0.0418], ["H", "1a", 0.6957, 0.9113, 0.2912], ["H", "1a", 0.8421, 0.694, 0.5361], ["H", "1a", 0.9329, 0.8665, 0.676], ["H", "1a", 0.9511, 0.1958, 0.3558]], "relaxed_in": "r²SCAN+rVV10", "starting_structure": "a measured one from the Crystallography Open Database"}}, "ground_state": {"method": "r²SCAN+rVV10", "program": "dft", "energy_above_hull_meV_per_atom": 85, "magnetic_order": "none"}, "notes_on_the_results": {"notes": ["Where the edges lie is less sure than the gap, since other valleys may come close.", "In HSE06, by the DFT code, at the same positions and without spin–orbit coupling, the layer's gap is 6.05 eV, direct or nearly so. The crystal's gap in HSE06 is 6.84 eV.", "The lowest empty level lies so near the vacuum's that it may be a diffuse state, which spreads out from the layer's faces. Its depth, and so the gap and the affinity, can depend much on the functional."]}, "run_times": {"this_property": ["r²SCAN+rVV10 single point, 16 runs (38 atoms): from 8 s to 19 s (both of those: 60 k-points) on 16 vCPUs (AMD EPYC), summing to 3.5 min.", "r²SCAN+rVV10 relaxation in a fixed cell, 9 runs (38 atoms): from 27 s (60 k-points, 8 steps) to 64 s (15 k-points, cell with vacuum, 16 steps) on 16 vCPUs (AMD EPYC), summing to 5.5 min.", "r²SCAN+rVV10 single point with band energies, 2 runs (38 atoms, 15 k-points, cell with vacuum): 21 s (bands at 14 k-points) and 34 s (bands at 56 k-points) on 16 vCPUs (AMD EPYC).", "HSE06 single point with band energies (38 atoms, 8 k-points, bands at 3 k-points, cell with vacuum): 57 s on 32 vCPUs (AMD EPYC).", "HSE06 single point with band energies (38 atoms, 20 k-points, bands at 6 k-points): 40 s on 16 vCPUs (AMD EPYC).", "Together these used 3.4 vCPU-hours."]}}